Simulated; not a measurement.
{"formula": "CdS", "space_group": "P6_3mc", "property": "infrared spectrum", "method": {"name": "r²SCAN+rVV10, from the harmonic vibrations at Γ and the Born charges, with the response to a field in r²SCAN", "program": "dft", "known_error": "In our tests of r²SCAN on 200 measured infrared and Raman lines of 41 crystals, half of the frequencies were within 1.6% and nine in ten within 7%, soft ones worst, but no intensity was compared with a measurement."}, "notes": ["By symmetry, the optical modes are 6E2, seen in Raman spectra alone; 5A1 + 5E1, seen in both Raman and infrared spectra; and 6B1, seen in neither.", "Only a few kinds of bond are examined in naming a mode's motion, so it may also stretch others.", "The lines are at their harmonic, transverse frequencies. Stability away from Γ wasn't calculated. Intensities are areas, averaged over directions and for a mole of the formula as it's written. A relative one has the largest as 100, and is null where symmetry forbids the line. Brackets give the direction of the field that is absorbed. Only the main shares of the kinetic energy are given.", "The remaining notes are on the crystal's structure and ground state.", "A crystal with this formula and space group has been made, but this one began from another, predicted structure, and needn't have the same arrangement of atoms.", "The gap in r²SCAN+rVV10 is typically 20 to 30% too narrow, by our tests."], "structure": {"cell": {"a": 4.139, "c": 20.245}, "sites": [["Cd", "2a", 0, 0, 0], ["Cd", "2b", "1/3", "2/3", 0.1665], ["Cd", "2b", "1/3", "2/3", 0.8332], ["S", "2a", 0, 0, 0.1252], ["S", "2b", "1/3", "2/3", 0.2917], ["S", "2b", "1/3", "2/3", 0.9584]], "relaxed_in": "r²SCAN+rVV10", "starting_structure": "a calculated one from the Alexandria database"}, "values": {"infrared_active_lines": 10, "strongest_line_cm-1": 235, "its_intensity_km_per_mol": 365, "total_intensity_km_per_mol": 552, "highest_polar_longitudinal_frequency_cm-1": 300, "lines": [{"frequency_cm-1": 24, "symmetry": "E2", "relative_intensity": null, "raman_active": true, "kinetic_energy": "Cd 80%, S 20%"}, {"frequency_cm-1": 25, "symmetry": "E2", "relative_intensity": null, "raman_active": true, "kinetic_energy": "Cd 80%, S 20%"}, {"frequency_cm-1": 36, "symmetry": "E1 (⊥ c)", "relative_intensity": 0, "raman_active": true, "kinetic_energy": "Cd 82%, S 18%"}, {"frequency_cm-1": 37, "symmetry": "E1 (⊥ c)", "relative_intensity": 0, "raman_active": true, "kinetic_energy": "Cd 82%, S 18%"}, {"frequency_cm-1": 39, "symmetry": "E2", "relative_intensity": null, "raman_active": true, "kinetic_energy": "Cd 83%, S 17%"}, {"frequency_cm-1": 70, "symmetry": "B1", "relative_intensity": null, "raman_active": false, "kinetic_energy": "Cd 82%, S 18%"}, {"frequency_cm-1": 71, "symmetry": "B1", "relative_intensity": null, "raman_active": false, "kinetic_energy": "Cd 82%, S 18%"}, {"frequency_cm-1": 119, "symmetry": "A1 (∥ c)", "relative_intensity": 0, "raman_active": true, "kinetic_energy": "Cd 92%"}, {"frequency_cm-1": 120, "symmetry": "A1 (∥ c)", "relative_intensity": 0, "raman_active": true, "kinetic_energy": "Cd 92%"}, {"frequency_cm-1": 136, "symmetry": "B1", "relative_intensity": null, "raman_active": false, "kinetic_energy": "Cd 97%"}, {"frequency_cm-1": 233, "symmetry": "A1 (∥ c)", "relative_intensity": 51, "raman_active": true, "kinetic_energy": "S 78%, Cd 22%", "motion": "stretches Cd–S"}, {"frequency_cm-1": 235, "symmetry": "E1 (⊥ c)", "relative_intensity": 100, "raman_active": true, "kinetic_energy": "S 78%, Cd 22%", "motion": "stretches Cd–S"}, {"frequency_cm-1": 239, "symmetry": "E2", "relative_intensity": null, "raman_active": true, "kinetic_energy": "S 80%, Cd 20%", "motion": "stretches Cd–S"}, {"frequency_cm-1": 241, "symmetry": "E2", "relative_intensity": null, "raman_active": true, "kinetic_energy": "S 80%, Cd 20%", "motion": "stretches Cd–S"}, {"frequency_cm-1": 248, "symmetry": "E1 (⊥ c)", "relative_intensity": 0, "raman_active": true, "kinetic_energy": "S 82%, Cd 18%", "motion": "stretches Cd–S"}, {"frequency_cm-1": 250, "symmetry": "E1 (⊥ c)", "relative_intensity": 0, "raman_active": true, "kinetic_energy": "S 82%, Cd 18%", "motion": "stretches Cd–S"}, {"frequency_cm-1": 253, "symmetry": "E2", "relative_intensity": null, "raman_active": true, "kinetic_energy": "S 83%, Cd 17%", "motion": "stretches Cd–S"}, {"frequency_cm-1": 297, "symmetry": "B1", "relative_intensity": null, "raman_active": false, "kinetic_energy": "S 82%, Cd 18%", "motion": "stretches Cd–S"}, {"frequency_cm-1": 298, "symmetry": "B1", "relative_intensity": null, "raman_active": false, "kinetic_energy": "S 82%, Cd 18%", "motion": "stretches Cd–S"}, {"frequency_cm-1": 299, "symmetry": "A1 (∥ c)", "relative_intensity": 0, "raman_active": true, "kinetic_energy": "S 92%", "motion": "stretches Cd–S"}, {"frequency_cm-1": 300, "symmetry": "A1 (∥ c)", "relative_intensity": 0, "raman_active": true, "kinetic_energy": "S 92%", "motion": "stretches Cd–S"}, {"frequency_cm-1": 301, "symmetry": "B1", "relative_intensity": null, "raman_active": false, "kinetic_energy": "S 97%", "motion": "stretches Cd–S"}]}, "measured": ["Measured on CdS (wurtzite, P63mc): zone-centre LO phonon 306 cm⁻¹ (A1).", "Measured on CdS (phase not stated): zone-centre LO phonon 305 cm⁻¹ (single crystal, 80 K, A1 and E1 not separated, Raman scattering).", "Measured on CdS (wurtzite, P63mc): zone-centre LO phonon 305 cm⁻¹ (A1, approximate)."], "ground_state": {"method": "r²SCAN+rVV10", "program": "dft", "energy_above_hull_meV_per_atom": 0, "magnetic_order": "none"}, "notes_on_the_results": {"notes": ["The Born charges, as means over directions and each element's atoms, are 2.17 for Cd and −2.17 for S."]}, "run_times": {"this_property": ["r²SCAN+rVV10 finite-difference Γ-point phonons with their ground state (12 atoms, 98 k-points): 78 s on 16 vCPUs (AMD EPYC).", "r²SCAN DFPT permittivity and Born charges with their ground state (12 atoms, 98 k-points, 200-point k-mesh for the density and further k-points of its own for the field's response): 51 s on 16 vCPUs (AMD EPYC).", "Together these used 34 vCPU-minutes."]}}